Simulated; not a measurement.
{"material": "amorphous SiO₂/largely crystalline HfO₂ with an oxide layer of 75% Ca and 25% Sr", "family": "dipole layers between amorphous silica and largely crystalline hafnia", "design": {"dopant": "Sr", "codopant": "Ca", "share": 75}, "added_cations_1e14_per_cm2": {"Ca": 5.44, "Sr": 1.81}, "method": "Learned potentials made this structure. NEP89 quenched the two films, and PET-MAD relaxed them, and then, with every mass set to 25 u, melted the middle of the stack at 5000 K, held it at 3200 K for 4.5 ps, cooled it to 1400 K in 9 ps and then to 100 K, and relaxed it. r²SCAN at 500 eV (PAW, Γ point, dipole correction) then relaxed it for up to 12 steps, towards 0.12 eV/Å. Atoms tagged 0 stayed where the potentials put them, and those tagged 2 moved as one body. The undoped stacks' and crystalline oxides' values were calculated beforehand in the DFT code, with the same PAW files. A threshold shift is the vacuum step of a blank, which is the same stack with a layer of HfO₂, less this stack's.", "check_against_measurements": "This method missed its check: for six elements, differences between mean shifts were 0.32 V off, where 0.25 was allowed and predicting no change gives 0.44. That supports a large change's direction, and not its size. The other quantities are unchecked. No measured shift was compared for Ca. Measured with Sr alone, in other stacks: the most negative of five caps of unknown dose (Kirsch et al., Applied Physics Letters, 2008), whose shifts were 0.25 to 0.6 V in size (Sivasubramani et al., VLSI Symposium 2007).", "limits": "There is no silicon channel, gate metal or fixed charge, and the layer was put at the interface by hand. The potentials have no explicit long-range electrostatics. PET-MAD's energies favour large dipoles more than r²SCAN's do, so it probably exaggerates differences between layers. The slab's free faces can set its gap. The melt's height is fixed by an assumed volume for each oxide, which the added thickness mostly repeats.", "note": "This is one small glass. Its step scatters from glass to glass by 0.6 to 1.2 V, depending on the layer, so only the mean of many is a prediction. A state's shares are as the DFT code divides it among the atoms, and another division would give other shares.", "zero_of_the_shifts": "The blank only adds HfO₂ to HfO₂, which should shift nothing, yet its vacuum step lies 0.26 ± 0.05 V from that of the stack with no layer, for an unknown cause. So the zero of these shifts is unsure by about that much, and those from the blank were mostly more negative than the measured ones.", "threshold_shift_of_all_cells_V": {"mean": -0.994, "standard_error": 0.088, "cells": 128, "mean_from_the_stack_with_no_layer": -0.729}, "r2SCAN": {"vacuum_step_hafnia_less_silica_eV": 0.192, "slab_gap_eV": 3.616, "highest_filled_state_shares": {"O": 0.95, "Si": 0.0, "Hf": 0.05, "Sr": 0.0, "Ca": 0.0}, "lowest_empty_state_shares": {"O": 0.66, "Si": 0.19, "Hf": 0.03, "Sr": 0.07, "Ca": 0.06}, "threshold_shift_V": -1.422, "largest_force_left_eV_per_angstrom": 0.596, "dopants": {"Ca": {"effective_coordination_number": 4.55, "oxygen_bond_angstrom": 2.334, "share_of_its_oxygens_on_Si": 0.59, "share_of_its_oxygens_on_Hf": 0.55}, "Sr": {"effective_coordination_number": 5.09, "oxygen_bond_angstrom": 2.573, "share_of_its_oxygens_on_Si": 1.0, "share_of_its_oxygens_on_Hf": 0.18}}, "Si_O_Si_bridges": 40, "oxygens_on_one_Si": 16, "O_O_bonds": 0}, "structure_from_the_learned_potentials": {"cell_angstrom": [10.5, 10.5, 29.0], "elements": "O Si O O Si Si O O O O O Si O Si O Si O O Si O O O O Si Si O Si O Si O Si O O O Si Si O O Si O O O Si O Si O Si Si Si O O O Si Si O O O Si O O O O O O O Si O O O O O O O O O Hf Hf O O O O O O O O Hf O O O O O O O Hf O O O O O O Hf Hf O O O O Hf O Hf Hf O O O Hf Hf O O O O Hf O O O Hf O Hf O O O Hf Hf Hf O Hf O Hf O Hf Hf Hf Hf O O Hf O O O Sr Ca Ca O Ca O Sr Ca Ca O O Ca O", "tags": "1000001100100110001011011011110010101011100100010011000011100010000010102122111222221221122212122111122111111221111212211121222222222211112211111111111111111111", "positions_angstrom": [[8.557, 9.265, 9.726], [5.124, 1.172, 6.341], [5.323, 3.706, 8.679], [8.865, 1.651, 6.044], [7.66, 2.62, 6.562], [10.136, 1.412, 7.014], [6.592, 4.734, 16.155], [3.506, 1.054, 10.296], [8.237, 4.099, 6.31], [4.528, 6.225, 8.685], [8.567, 7.082, 14.381], [8.641, 9.618, 8.17], [7.549, 8.554, 5.319], [2.756, 2.773, 13.696], [3.107, 2.906, 12.088], [0.167, 6.698, 8.705], [8.772, 8.165, 7.468], [3.753, 8.69, 9.146], [2.896, 10.121, 9.594], [9.89, 0.076, 7.892], [10.034, 4.123, 10.46], [1.222, 2.16, 13.673], [0.75, 8.021, 7.908], [9.292, 7.519, 13.021], [3.769, 8.404, 14.48], [2.434, 0.303, 8.204], [7.404, 8.802, 10.764], [8.002, 7.876, 11.964], [2.765, 2.518, 10.575], [3.144, 3.942, 9.828], [5.025, 7.752, 8.729], [9.002, 6.321, 5.5], [6.356, 1.931, 10.407], [10.246, 2.674, 8.042], [7.442, 3.313, 16.095], [6.013, 2.256, 8.875], [2.983, 8.883, 13.139], [3.163, 4.462, 7.281], [10.202, 2.658, 9.731], [10.046, 6.026, 12.504], [7.07, 10.258, 11.455], [3.552, 1.296, 5.96], [1.809, 5.321, 6.979], [4.348, 6.837, 14.249], [9.44, 5.14, 6.528], [1.423, 5.681, 8.532], [2.34, 0.419, 6.594], [9.332, 5.488, 11.082], [8.935, 7.883, 5.86], [7.305, 10.165, 7.446], [1.809, 9.572, 10.618], [7.835, 5.192, 11.452], [4.047, 4.688, 8.673], [1.264, 8.144, 6.359], [5.156, 1.198, 7.978], [0.493, 4.634, 6.259], [6.189, 8.064, 9.916], [7.633, 1.335, 11.243], [9.061, 1.663, 10.427], [9.471, 5.82, 8.006], [0.996, 1.225, 6.189], [10.416, 8.448, 5.456], [7.755, 1.871, 12.737], [2.024, 6.709, 6.113], [6.22, 2.295, 5.85], [6.49, 9.203, 6.398], [7.465, 2.416, 8.166], [5.609, 8.139, 7.253], [10.129, 6.763, 10.217], [2.268, 9.375, 6.072], [1.167, 2.189, 10.294], [5.518, 10.246, 5.663], [4.349, 4.985, 23.631], [3.032, 4.233, 14.363], [6.834, 10.234, 21.864], [8.308, 3.234, 23.25], [9.414, 6.787, 19.53], [5.516, 6.817, 18.104], [2.565, 7.937, 15.577], [1.584, 3.231, 21.865], [4.351, 8.483, 23.628], [6.831, 3.235, 21.868], [9.556, 3.243, 21.663], [4.352, 1.484, 23.628], [2.859, 4.949, 19.761], [5.719, 4.985, 22.158], [4.309, 10.236, 21.671], [7.918, 10.188, 17.999], [8.2, 1.551, 19.726], [1.584, 6.731, 21.867], [1.909, 1.479, 23.678], [9.604, 1.486, 23.617], [0.223, 6.604, 18.006], [0.47, 4.981, 22.15], [0.179, 10.46, 17.995], [7.163, 8.485, 23.679], [1.908, 4.979, 23.68], [8.154, 8.451, 19.832], [3.119, 6.016, 17.564], [5.474, 1.434, 20.003], [1.447, 1.5, 18.477], [0.473, 8.48, 22.148], [4.305, 6.736, 21.672], [2.733, 3.067, 17.864], [2.818, 0.138, 17.771], [0.18, 1.501, 20.075], [6.754, 1.418, 18.359], [2.909, 1.475, 19.927], [6.762, 8.512, 18.432], [0.474, 1.48, 22.147], [7.164, 1.483, 23.678], [7.981, 3.21, 17.688], [5.434, 10.297, 18.002], [9.399, 10.191, 19.514], [4.031, 3.218, 19.569], [1.909, 8.482, 23.678], [5.453, 3.153, 18.123], [6.833, 6.734, 21.868], [1.586, 10.232, 21.862], [2.889, 5.876, 15.601], [5.477, 8.552, 20.017], [5.422, 4.984, 19.97], [9.602, 4.986, 23.624], [9.322, 3.274, 19.555], [9.604, 8.482, 23.619], [8.31, 6.732, 23.252], [4.304, 3.239, 21.673], [9.556, 6.735, 21.663], [7.162, 4.984, 23.681], [3.054, 3.23, 23.257], [8.31, 10.232, 23.248], [5.721, 1.483, 22.156], [9.56, 10.235, 21.663], [3.056, 10.23, 23.254], [0.139, 8.499, 19.981], [6.624, 5.086, 18.269], [3.023, 8.405, 19.367], [4.023, 6.678, 19.491], [3.056, 6.73, 23.257], [5.722, 8.484, 22.156], [4.024, 10.208, 19.501], [8.157, 4.968, 19.61], [0.183, 4.966, 19.997], [1.429, 4.885, 18.217], [3.814, 1.695, 14.304], [6.6, 1.904, 15.952], [10.448, 8.61, 12.93], [6.559, 5.816, 13.661], [1.535, 8.618, 17.704], [4.164, 1.425, 16.486], [8.001, 6.806, 17.851], [9.662, 3.079, 13.302], [4.883, 9.48, 14.915], [1.79, 7.412, 11.7], [1.444, 10.427, 12.746], [5.874, 0.731, 13.921], [1.104, 5.222, 16.063], [8.631, 3.703, 15.08], [9.411, 5.898, 16.12], [0.196, 3.2, 18.078]]}, "structure_after_r2SCAN": {"cell_angstrom": [10.5, 10.5, 29.0], "elements": "O Si O O Si Si O O O O O Si O Si O Si O O Si O O O O Si Si O Si O Si O Si O O O Si Si O O Si O O O Si O Si O Si Si Si O O O Si Si O O O Si O O O O O O O Si O O O O O O O O O Hf Hf O O O O O O O O Hf O O O O O O O Hf O O O O O O Hf Hf O O O O Hf O Hf Hf O O O Hf Hf O O O O Hf O O O Hf O Hf O O O Hf Hf Hf O Hf O Hf O Hf Hf Hf Hf O O Hf O O O Sr Ca Ca O Ca O Sr Ca Ca O O Ca O", "tags": "1000001100100110001011011011110010101011100100010011000011100010000010102122111222221221122212122111122111111221111212211121222222222211112211111111111111111111", "positions_angstrom": [[8.567, 9.27, 9.718], [5.124, 1.172, 6.341], [5.323, 3.706, 8.679], [8.865, 1.651, 6.044], [7.66, 2.62, 6.562], [10.136, 1.412, 7.014], [6.364, 4.598, 15.725], [3.469, 1.049, 10.296], [8.237, 4.099, 6.31], [4.528, 6.225, 8.685], [8.599, 7.163, 14.327], [8.641, 9.618, 8.17], [7.549, 8.554, 5.319], [2.778, 2.414, 13.563], [3.046, 2.959, 12.053], [0.167, 6.698, 8.705], [8.772, 8.165, 7.468], [3.753, 8.69, 9.146], [2.869, 10.104, 9.6], [9.89, 0.076, 7.892], [9.958, 4.102, 10.448], [1.219, 1.925, 13.557], [0.75, 8.021, 7.908], [9.355, 7.501, 12.974], [3.873, 7.928, 14.033], [2.434, 0.303, 8.204], [7.407, 8.774, 10.73], [8.071, 7.921, 11.932], [2.729, 2.513, 10.547], [3.13, 3.935, 9.802], [5.025, 7.752, 8.729], [9.002, 6.321, 5.5], [6.346, 1.935, 10.402], [10.246, 2.674, 8.042], [7.253, 3.207, 15.704], [6.013, 2.256, 8.875], [3.154, 8.742, 12.837], [3.163, 4.462, 7.281], [10.165, 2.646, 9.725], [9.969, 5.964, 12.455], [6.976, 10.218, 11.371], [3.552, 1.296, 5.96], [1.809, 5.321, 6.979], [3.959, 6.291, 13.572], [9.44, 5.14, 6.528], [1.423, 5.681, 8.532], [2.34, 0.419, 6.594], [9.26, 5.493, 11.021], [8.935, 7.883, 5.86], [7.305, 10.165, 7.446], [1.772, 9.528, 10.58], [7.723, 5.336, 11.239], [4.047, 4.688, 8.673], [1.264, 8.144, 6.359], [5.156, 1.198, 7.978], [0.493, 4.634, 6.259], [6.2, 8.024, 9.892], [7.604, 1.279, 11.217], [9.028, 1.634, 10.39], [9.471, 5.82, 8.006], [0.996, 1.225, 6.189], [10.416, 8.448, 5.456], [7.779, 1.704, 12.725], [2.024, 6.709, 6.113], [6.22, 2.295, 5.85], [6.49, 9.203, 6.398], [7.465, 2.416, 8.166], [5.609, 8.139, 7.253], [10.128, 6.763, 10.202], [2.268, 9.375, 6.072], [1.138, 2.206, 10.266], [5.518, 10.246, 5.663], [4.128, 4.847, 23.19], [3.214, 3.57, 14.611], [6.612, 10.096, 21.422], [8.087, 3.097, 22.809], [9.232, 6.664, 19.096], [5.333, 6.686, 17.648], [2.795, 7.697, 15.272], [1.363, 3.093, 21.423], [4.13, 8.345, 23.186], [6.61, 3.098, 21.426], [9.335, 3.105, 21.222], [4.131, 1.346, 23.187], [2.645, 4.839, 19.425], [5.498, 4.847, 21.716], [4.088, 10.098, 21.229], [7.767, 10.051, 17.544], [7.999, 1.404, 19.28], [1.363, 6.593, 21.425], [1.688, 1.341, 23.237], [9.382, 1.349, 23.175], [0.086, 6.457, 17.573], [0.249, 4.844, 21.708], [0.04, 10.302, 17.549], [6.942, 8.348, 23.238], [1.687, 4.841, 23.238], [7.961, 8.32, 19.382], [2.958, 5.83, 17.223], [5.264, 1.283, 19.538], [1.256, 1.374, 18.032], [0.252, 8.342, 21.706], [4.084, 6.599, 21.231], [2.512, 3.015, 17.504], [2.705, 0.133, 17.268], [-0.027, 1.362, 19.615], [6.565, 1.249, 17.922], [2.693, 1.343, 19.493], [6.574, 8.37, 17.984], [0.253, 1.343, 21.705], [6.943, 1.346, 23.236], [7.747, 3.112, 17.307], [5.29, 10.108, 17.544], [9.226, 10.048, 19.062], [3.822, 3.11, 19.177], [1.688, 8.345, 23.237], [5.218, 3.018, 17.69], [6.612, 6.596, 21.427], [1.365, 10.094, 21.42], [2.843, 5.542, 15.288], [5.27, 8.397, 19.566], [5.214, 4.856, 19.525], [9.381, 4.849, 23.182], [9.108, 3.13, 19.126], [9.383, 8.345, 23.178], [8.088, 6.595, 22.81], [4.083, 3.102, 21.232], [9.335, 6.598, 21.221], [6.941, 4.846, 23.24], [2.833, 3.092, 22.816], [8.089, 10.095, 22.807], [5.5, 1.346, 21.715], [9.338, 10.097, 21.221], [2.835, 10.093, 22.813], [-0.058, 8.356, 19.536], [6.447, 4.963, 17.868], [2.836, 8.303, 18.87], [3.846, 6.581, 19.071], [2.835, 6.592, 22.816], [5.501, 8.347, 21.715], [3.839, 10.103, 19.021], [7.956, 4.829, 19.223], [-0.025, 4.831, 19.568], [1.251, 4.752, 17.893], [3.72, 1.125, 13.896], [6.442, 1.777, 15.565], [10.59, 8.494, 12.875], [6.478, 6.128, 13.5], [1.425, 8.496, 17.179], [3.973, 1.861, 16.11], [7.834, 6.627, 17.441], [9.696, 2.856, 13.21], [5.387, 8.49, 14.283], [1.854, 7.257, 11.589], [1.586, 10.246, 12.772], [5.881, 0.206, 13.799], [1.018, 5.079, 15.521], [8.527, 3.613, 14.813], [9.327, 5.678, 15.793], [-0.015, 3.095, 17.633]]}, "run_times": ["melt and quench of 2 cells with the learned potential PET-MAD, 64 runs (160 atoms): 1,913 to 5,039 s each on 4 vCPUs (AMD EPYC, Intel Xeon).", "r²SCAN relaxation, 128 runs (160 atoms): 140 to 830 s each on 16 vCPUs (AMD EPYC, Intel Xeon).", "HSE06 single point, 4 runs (160 atoms): 437 to 638 s each on 16 vCPUs (AMD EPYC)."]}